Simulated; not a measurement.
{"what": "The passage of one Ti atom through monolayer h-BN with a six-atom hole (one ring).", "series": ["Metals through monolayer h-BN with a six-atom hole (one ring) (the metal changes)", "Ti through openings in monolayer h-BN (the opening changes)", "Ti through sheets with a six-atom hole (one ring) (the sheet changes)"], "method": "Plane-wave PAW DFT in our DFT code, with a smooth cutoff about 510 eV, Gaussian smearing of 0.01 eV, a dipole correction and a search for lower electronic states at each minimum and top. Structures, and every value that names no other method, are from r²SCAN+rVV10 on Γ alone, at its own lattice constant. The values of HSE06+rVV10, rev-vdW-DF2, RPBE are single points at those structures, and not their own minima or saddles. HSE06's rVV10 has our DFT code's own fitted damping. RPBE has no dispersion. The periodic cell is neutral, with one guest, and the sheet free-standing, with no substrate, metal film or field. Energies are static, with no zero-point or thermal terms, and with collinear spin and no spin–orbit coupling.", "search": "The learned potential PET-MAD-S 1.6 proposed the structures: it dropped the atom on up to ten spots of each face (or of one, where they're alike) and put it at 16 random places in the sheet, all within 3.5 Å of the defect's middle. The minima and tops given here were then relaxed in r²SCAN+rVV10, with every atom free and the cell fixed, the tops by a climbing elastic band. The atom was also dropped into the widest channel in r²SCAN+rVV10 itself. The path is the lowest over all those hops, which may be joined through copies by symmetry. Hops that looked far lower than the highest weren't climbed. No path was tried on which the atom stays behind in place of one of the sheet's, so a lower route may exist.", "lab_check": "The barriers are unchecked, as we found no measured one for a metal's passage through a known opening. Against related measurements, mostly on supported sheets or bulk crystals, r²SCAN+rVV10 missed two of our marks. Taking a top under the free atom's energy plus 0.3 eV as passable, it gave 4 of 5 reported outcomes (3 of them inferred with DFT's help), but not the only one that was blocked, Au at bilayer silica. For K on graphene it gave a binding 46% (0.46 eV) stronger, and a height just over 7% lower, than those on graphite, against marks of 25% and 7%. It met our marks on 6 bond lengths in graphene's holes (1.2% off on average; 4 are EXAFS fits of N-doped carbon powders) and on adatoms' sites and magnetism (5 of 6 right, but not Co's site).", "known_errors": "The search can miss a lower path or minimum. A second one, with other random starts and twice the effort, moved 5 of 58 random cases' barriers by over 0.1 eV: one down by 0.4 eV (53%), and four up by 8 to 14%. Another learned potential led DFT to a barrier over 0.1 eV lower in 2 of 27 (by 4 to 5%), and to such a deeper minimum in 1 of 28 (by 7% of its binding). Cells about twice as large moved 10 barriers by 0.05 eV on average (1.5% of their mean, but 45% of the smallest), and their binding energies by up to 7%, though the cases that depend most on the k-mesh weren't among them. In 4 cases VASP, on the same structures, differed by up to 0.02 eV in the barrier (at most 8%) and up to 0.13 eV in the binding energy (29% of that one).", "definitions": "A minimum counts if the guest has pulled none of the sheet's atoms from its place and lies within 4.3 Å of the defect's axis, or else only where no other was found. A landing is the lowest such one that an atom dropped from that side relaxed into, which can lie within the sheet, or at which the proposed paths stopped at over 0.5 Å from the middle on that side, if the way from there has the same top. A barrier is the path's top over that landing, so it leaves out the energy to get away again afterwards. The binding energy is the free atom's and the empty sheet's, less that of the deepest minimum that counts, which needn't lie on the path. A height is over the sheet's middle plane, as that lies about the atom. The solid metal is hcp Ti.", "empty_sheet": {"cell": "B33N33", "unstrained_lattice_constant_A": 2.499, "faces_are_alike": true, "widest_straight_channel_radius_to_the_nuclei_A": 2.84, "buckling_A": 0.01, "cell_moment_muB": {"r²SCAN+rVV10": 0.0, "HSE06+rVV10": 0.0, "rev-vdW-DF2": 0.0, "RPBE": 0.0}, "highest_filled_and_lowest_empty_level_from_the_upper_vacuum_eV": {"r²SCAN+rVV10": [-5.41, -2.42], "HSE06+rVV10": [-6.14, -2.23]}, "about": "This is the lowest form that was found from starts near the plain cut. One whose atoms have hopped to other sites could be lower.", "largest_move_as_the_opening_relaxed_A": 0.33}, "free_atom_moment_muB": {"r²SCAN+rVV10": 4.0, "HSE06+rVV10": 2.0, "rev-vdW-DF2": 3.47, "RPBE": 3.67}, "outcome": "From above the atom relaxes as far as it does from below, so no barrier was found on the way in. What holds it back is the depth of its minimum. In r²SCAN+rVV10 the opening holds the atom 5.8 eV more tightly than the perfect sheet does, so getting away costs more than passing.", "energies": {"barrier_from_above_eV": {"r²SCAN+rVV10": 0.0}, "binding_energy_eV": {"r²SCAN+rVV10": 6.62, "HSE06+rVV10": 6.48, "rev-vdW-DF2": 6.86, "RPBE": 6.42}, "deepest_minimum_over_the_solid_metal_eV": {"r²SCAN+rVV10": -1.75}, "deepest_minimum_over_an_adatom_on_the_perfect_sheet_eV": {"r²SCAN+rVV10": -5.79, "HSE06+rVV10": -5.78, "rev-vdW-DF2": -5.95, "RPBE": -6.05}}, "agreement": {"binding_energy": "The 4 functionals span 0.44 eV (7% of r²SCAN+rVV10's value), and agree on the sign."}, "landing_from_above": {"height_A": -0.0, "nearest_neighbours_A": {"N": [2.06], "B": [2.34]}, "guest_hirshfeld_moment_muB": 1.37, "guest_bader_charge_e": 1.43, "largest_move_of_a_sheet_atom_A": 0.33, "cell_moment_muB": {"r²SCAN+rVV10": 2.0, "HSE06+rVV10": 2.0, "rev-vdW-DF2": 2.0, "RPBE": 2.0}, "highest_filled_and_lowest_empty_level_from_the_upper_vacuum_eV": {"r²SCAN+rVV10": [-4.98, -3.59], "HSE06+rVV10": [-5.51, -3.05]}}, "structures": {"about": "Cartesian positions in Å, from r²SCAN+rVV10, of the guest and of 24 of the sheet's atoms about its way.", "cell": [[14.996, 0.0, 0.0], [-7.498, 12.987, 0.0], [0.0, 0.0, 14.0]], "empty": ["B -1.15 3.59 0.00", "N 0.00 2.84 0.00", "B 2.54 -2.80 0.00", "N 3.76 -3.61 0.00", "N 2.46 -1.42 0.00", "B 2.79 1.61 0.00", "N 3.77 0.70 0.00", "B 1.15 3.59 0.00", "N 2.49 2.91 0.01", "N 1.25 5.06 0.00", "B 3.69 -0.80 0.00", "N 5.00 -1.45 0.00", "B 5.03 1.44 0.00", "B 3.77 3.64 0.01", "N -3.77 0.70 0.00", "B -2.54 -2.80 0.00", "N -1.28 -3.61 0.00", "B -3.69 -0.80 0.00", "N -2.46 -1.42 0.00", "B -2.79 1.61 0.00", "N -2.49 2.91 -0.01", "B 1.27 -5.08 0.00", "B 0.00 -3.22 0.00", "N 1.28 -3.61 0.00"], "landing_from_above": ["Ti 0.78 -0.15 0.00", "B -1.15 3.56 0.00", "N 0.00 2.76 0.00", "B 2.49 -2.81 0.00", "N 3.74 -3.58 0.00", "N 2.44 -1.37 0.00", "B 2.53 1.41 0.00", "N 3.78 0.73 0.00", "B 1.21 3.52 0.00", "N 2.50 2.84 0.00", "N 1.25 5.01 0.00", "B 3.73 -0.72 0.00", "N 4.99 -1.44 0.00", "B 5.02 1.45 0.00", "B 3.74 3.59 0.00", "N -3.77 0.70 0.00", "B -2.48 -2.81 0.00", "N -1.24 -3.59 0.00", "B -3.68 -0.79 0.00", "N -2.43 -1.40 0.00", "B -2.82 1.62 0.00", "N -2.49 2.91 0.00", "B 1.25 -5.05 0.00", "B 0.01 -2.95 0.00", "N 1.26 -3.59 0.00"]}, "run_times": ["relaxation with r²SCAN+rVV10 in our DFT code (2 atoms): 4 s on 8 vCPUs (AMD EPYC).", "starting structures, relaxed by the learned potential PET-MAD-S 1.6 (66 atoms): 75 s on 4 vCPUs (AMD EPYC).", "r²SCAN+rVV10 relaxations in our DFT code, with searches for lower electronic states, 22 runs (66 to 67 atoms): 25 to 850 s each on 16 vCPUs (AMD EPYC, Intel Xeon).", "a search for resting places and paths, by the learned potential PET-MAD-S 1.6 (67 atoms): 160 s on 8 vCPUs (AMD EPYC).", "single points in our DFT code, with searches for lower electronic states, by r²SCAN+rVV10, rev-vdW-DF2, RPBE, 3 runs (1 to 67 atoms): 45 to 505 s each on 16 vCPUs (AMD EPYC, Intel Xeon).", "HSE06+rVV10 single point in our DFT code, started from r²SCAN+rVV10's, with searches for lower electronic states, 2 runs (66 to 67 atoms): 21 to 25 s each on one H200.", "HSE06+rVV10 single point in our DFT code, started from r²SCAN+rVV10's, with searches for lower electronic states (1 atoms): 19 s on one H100.", "r²SCAN+rVV10 single points of the free atom in our DFT code, from 2 starts of its spin, with searches for lower electronic states (1 atoms): 123 s on 8 vCPUs (AMD EPYC).", "rev-vdW-DF2 single points of the free atom in our DFT code, from 2 starts of its spin, with searches for lower electronic states (1 atoms): 105 s on 8 vCPUs (Intel Xeon).", "RPBE single points of the free atom in our DFT code, from 2 starts of its spin, with searches for lower electronic states (1 atoms): 50 s on 8 vCPUs (AMD EPYC).", "HSE06+rVV10 single points of the free atom in our DFT code, from 2 starts of its spin, with searches for lower electronic states (1 atoms): 210 s on 8 vCPUs (AMD EPYC).", "r²SCAN+rVV10 relaxation of the solid metal in our DFT code (2 atoms): 12 s on 8 vCPUs (AMD EPYC)."]}